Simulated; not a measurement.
{"material": "amorphous Ta₅₁Hf₄₉ oxide", "family": "amorphous high-κ oxides", "design": {"base": "Hf", "second": "Ta", "second_percent": 51, "third": null, "third_percent": 0, "fourth": null, "fourth_percent": 0, "nitrogen": 0}, "nominal_atomic_percent": {"Hf": 15.05, "O": 69.28, "Ta": 15.67}, "method": "One cell of this glass, which learned potentials quenched from the melt and DFT then relaxed. One cell's values scatter about the glass's. Springs kept the hot anions from pairing. So fast a quench leaves more disorder than a real glass has, and the composition may really crystallise or unmix. VASP then calculated the cells in r²SCAN+rVV10 at one k-point, without spin. A cell counts as relaxed if no force is over 0.15 eV/Å. A learned potential proposes how the ions follow a strain or a field, and directions in which it slides are pinned. That can leave one cell's modulus a fifth too high. The moduli are Voigt's averages, an upper bound. Neighbours are counted within 1.32 times the cation's usual distance to its three nearest anions, and their means are over the cations. The mean bond length averages each kind of bond's median. The formation energy is from the elements' crystals and molecules, whose runs had their own cutoff and k-meshes, with no correction. The electrons' responses are plain r²SCAN's. The spectrum is of independent electrons on a finer mesh, with the empty bands raised by HSE06's shift. Tauc's line is fitted where α is 30,000 to 200,000 per cm, and no gap is given where it ends well below the cells' lowest transitions. The index is at 633 nm, from ε∞ in a finite field, with that spectrum's dispersion.", "check_against_measurements": {"summary": "Against measurements on dense films and bulk glasses of oxides and oxynitrides, this method's mean error, and its root-mean-square error in a change, were: density 1% low and 5% (45 cases); Young's modulus 18% low and 21% (29 cases); index 1% high and 3% (34 cases); dielectric constant κ 3% low and 37% (76 cases); Tauc gap 13% low and 23% (31 cases, and 1 with no value). Over amorphous materials of all sorts, they were 1% high and 2% for 50 bond lengths, and 1% high and 13% for 53 coordination numbers. No formation energy or thermal conductivity was compared.", "properties": {"density": {"bar": "met", "least_change_taken_as_resolved": "12%"}, "Young's modulus": {"bar": "missed, with an error in a change of 21% (23% among films), against a bar of 11% and 64% for predicting no change", "least_change_taken_as_resolved": "26%"}, "refractive index": {"bar": "missed, with an error in a change of 4.1% among films, against a bar of 3.5% and 19% for predicting no change", "least_change_taken_as_resolved": "7%"}, "dielectric constant κ": {"bar": "missed, with an error in a change of 37% (45% among films), against a bar of 15% and 90% for predicting no change", "least_change_taken_as_resolved": "57%"}, "Tauc gap": {"bar": "missed, with an error in a change of 23%, against a bar of 9% and 39% for predicting no change", "least_change_taken_as_resolved": "26%"}, "mean bond length": {"bar": "missed, with an error in a change of 2.7% among films, against a bar of 2% and 22% for predicting no change", "least_change_taken_as_resolved": "4%"}, "mean coordination number": {"bar": "missed, with an error in a change of 13% (15% among films), against a bar of 10% and 69% for predicting no change", "least_change_taken_as_resolved": "17%"}}}, "atoms_in_the_cell": {"Hf": 15, "O": 70, "Ta": 16}, "density_g_per_cm3": 8.307, "youngs_modulus_gpa": 111.652, "mean_coordination": 5.903, "mean_bond_length_angstrom": 2.034, "formation_energy_ev_per_atom": -3.335, "static_dielectric_constant": 16.886, "refractive_index": 2.082, "tauc_gap_ev": 4.886, "bulk_modulus_gpa": 66.829, "shear_modulus_gpa": 45.701, "electronic_dielectric_constant": 4.185, "hse06_gap_between_levels_at_gamma_ev": 4.858, "failures": [], "structure_from_the_learned_potential": {"cubic_cell_side_angstrom": 11.1, "positions_angstrom": {"Hf": [[4.553, 4.585, 0.379], [9.188, 6.859, 4.965], [7.068, 9.193, 5.162], [6.769, 9.496, 8.866], [3.602, 5.836, 6.498], [0.071, 5.177, 9.127], [10.602, 2.205, 9.573], [3.737, 5.282, 3.213], [3.45, 8.367, 4.368], [9.554, 9.458, 2.614], [9.688, 3.697, 6.081], [6.82, 1.03, 6.75], [3.19, 2.77, 8.873], [0.877, 8.063, 7.126], [5.955, 10.23, 1.257]], "O": [[7.652, 6.269, 0.714], [4.604, 3.366, 2.716], [3.918, 6.65, 0.18], [0.922, 3.059, 2.702], [0.251, 5.473, 1.828], [0.025, 1.099, 7.863], [5.436, 1.882, 5.635], [2.631, 1.542, 7.135], [3.621, 2.787, 11.036], [2.212, 9.893, 7.895], [10.491, 7.007, 6.479], [4.434, 6.468, 4.774], [4.014, 10.061, 0.354], [8.368, 2.153, 6.106], [7.277, 0.753, 8.722], [9.041, 8.895, 4.494], [3.185, 3.9, 7.107], [3.843, 7.165, 8.042], [4.91, 10.396, 8.823], [2.737, 8.471, 10.166], [1.558, 6.149, 8.045], [7.884, 5.188, 9.065], [6.108, 0.994, 0.31], [6.993, 9.64, 10.798], [0.715, 2.108, 0.145], [6.558, 10.114, 6.862], [1.287, 8.243, 1.084], [10.064, 3.775, 8.032], [0.247, 8.565, 9.084], [3.17, 1.69, 4.286], [0.988, 1.074, 5.123], [6.463, 3.888, 10.991], [2.318, 7.45, 5.823], [7.495, 6.672, 3.693], [8.476, 2.649, 10.137], [10.293, 4.043, 10.582], [2.504, 0.949, 1.964], [0.6, 3.529, 5.94], [5.403, 5.688, 2.054], [2.848, 4.446, 4.778], [1.262, 3.497, 9.155], [3.785, 4.832, 9.573], [5.175, 8.319, 1.718], [8.954, 4.044, 1.654], [8.413, 5.253, 6.26], [3.006, 7.122, 2.724], [0.067, 9.741, 6.39], [5.566, 5.375, 7.03], [7.448, 9.043, 2.325], [2.913, 9.587, 2.727], [5.284, 8.989, 4.513], [9.838, 6.349, 10.489], [5.258, 2.437, 8.767], [0.239, 10.424, 3.086], [8.811, 0.328, 2.512], [10.115, 5.122, 4.342], [2.628, 0.887, 9.652], [10.26, 0.238, 10.147], [10.07, 7.465, 2.604], [8.745, 9.362, 8.57], [7.573, 0.098, 4.966], [9.843, 2.652, 4.088], [6.988, 2.485, 3.432], [2.789, 4.533, 1.509], [1.249, 6.166, 10.56], [2.517, 10.123, 5.114], [9.836, 8.867, 0.553], [5.39, 0.303, 2.877], [6.531, 7.551, 8.648], [7.606, 7.568, 6.237]], "Ta": [[3.226, 8.36, 1.103], [2.097, 2.595, 1.198], [2.913, 6.574, 9.553], [3.26, 10.286, 9.502], [8.396, 1.456, 3.908], [1.894, 0.002, 3.572], [5.074, 1.887, 3.746], [6.746, 7.102, 2.084], [8.448, 4.665, 10.84], [10.952, 7.049, 0.875], [10.008, 9.554, 9.872], [7.122, 6.135, 7.558], [2.255, 2.822, 5.685], [10.447, 4.115, 2.769], [6.619, 2.044, 10.028], [1.147, 0.104, 6.799]]}}, "structure_relaxed_by_dft": {"cubic_cell_side_angstrom": 11.019, "positions_angstrom": {"Hf": [[4.553, 4.551, 0.392], [9.148, 6.813, 5.064], [7.02, 9.13, 5.123], [6.734, 9.403, 8.704], [3.473, 5.806, 6.494], [0.022, 5.166, 8.947], [10.523, 2.182, 9.483], [3.691, 5.253, 3.199], [3.402, 8.316, 4.387], [9.551, 9.371, 2.661], [9.556, 3.656, 6.02], [6.611, 1.085, 6.732], [3.168, 2.752, 8.777], [0.82, 8.02, 7.222], [6.102, 10.128, 1.177]], "O": [[7.647, 6.199, 0.792], [4.499, 3.31, 2.563], [3.91, 6.598, 0.201], [0.962, 3.01, 2.735], [0.253, 5.421, 1.794], [0.034, 1.043, 7.802], [5.317, 1.943, 5.472], [2.635, 1.484, 7.061], [3.639, 2.765, 10.917], [2.177, 9.773, 7.879], [10.355, 6.801, 6.734], [4.342, 6.419, 4.788], [4.095, 9.99, 0.337], [8.17, 2.182, 6.028], [7.331, 0.759, 8.613], [9.009, 8.829, 4.554], [3.167, 3.839, 7.019], [3.785, 7.202, 7.988], [4.919, 10.395, 8.813], [2.709, 8.423, 10.131], [1.628, 6.04, 7.961], [7.825, 5.121, 8.995], [6.121, 0.935, 0.221], [7.383, 9.63, 10.618], [0.696, 2.13, 0.155], [6.346, 10.071, 6.78], [1.325, 8.162, 1.128], [9.937, 3.686, 7.965], [0.057, 8.561, 9.138], [3.122, 1.67, 4.185], [0.961, 1.074, 5.068], [6.428, 3.846, 10.882], [2.197, 7.428, 5.806], [7.457, 6.67, 3.809], [8.455, 2.628, 10.081], [10.265, 4.05, 10.456], [2.526, 0.914, 1.872], [0.56, 3.493, 5.939], [5.394, 5.619, 2.097], [2.738, 4.427, 4.716], [1.26, 3.469, 9.019], [3.801, 4.793, 9.482], [5.255, 8.253, 1.598], [8.921, 3.943, 1.644], [8.267, 5.202, 6.211], [3.043, 7.096, 2.719], [0.091, 9.592, 6.287], [5.443, 5.344, 7.023], [7.456, 8.96, 2.341], [2.946, 9.536, 2.724], [5.269, 8.86, 4.396], [9.713, 6.319, 10.402], [5.296, 2.345, 8.506], [0.264, 10.37, 3.063], [8.698, 0.297, 2.505], [10.043, 5.094, 4.353], [2.581, 0.895, 9.594], [10.059, 0.247, 10.09], [10.057, 7.391, 2.659], [8.656, 9.336, 8.269], [7.434, 0.121, 4.947], [9.752, 2.617, 4.081], [6.897, 2.507, 3.305], [2.745, 4.543, 1.458], [1.193, 6.162, 10.416], [2.549, 10.106, 5.109], [9.8, 8.792, 0.65], [5.423, 0.234, 2.76], [6.423, 7.462, 8.714], [7.528, 7.561, 6.304]], "Ta": [[3.252, 8.325, 1.111], [2.112, 2.599, 1.176], [2.911, 6.528, 9.504], [3.255, 10.228, 9.47], [8.274, 1.455, 3.88], [1.927, 0.043, 3.526], [5.034, 1.841, 3.597], [6.735, 7.031, 2.158], [8.429, 4.638, 10.78], [10.871, 7.029, 0.853], [9.628, 9.519, 9.856], [7.011, 6.085, 7.54], [2.207, 2.786, 5.614], [10.403, 4.077, 2.771], [6.615, 2.037, 9.887], [1.162, 0.063, 6.726]]}}, "run_times": ["melt and quench on the learned potential PET-MAD-S 1.6 (with VASP's single points, to correct its pressure), 4 runs (101 atoms): 5,577 to 7,570 s each on 4 vCPUs (AMD EPYC, Intel Xeon).", "r²SCAN+rVV10 relaxation in VASP, 6 runs (101 to 104 atoms): 450 to 1,852 s each on 16 vCPUs (AMD EPYC, Intel Xeon).", "r²SCAN response to a field in VASP, 4 runs (101 to 104 atoms): 1,215 to 2,492 s each on 16 vCPUs (AMD EPYC, Intel Xeon).", "r²SCAN+rVV10 force constants in VASP, 4 runs (101 to 104 atoms): 566 to 776 s each on 16 vCPUs (AMD EPYC).", "r²SCAN+rVV10 elastic constants in VASP, 6 runs (101 to 104 atoms): 996 to 1,447 s each on 16 vCPUs (AMD EPYC, Intel Xeon).", "HSE06 levels in VASP, 4 runs (101 to 104 atoms): 180 to 240 s each on 16 vCPUs (Intel Xeon).", "r²SCAN optical spectrum in VASP, 4 runs (101 to 104 atoms): 741 to 923 s each on 16 vCPUs (AMD EPYC, Intel Xeon).", "melt and quench on the learned potential PET-MAD-S 1.6, 2 runs (104 atoms): 3,476 to 3,808 s each on 4 vCPUs (Intel Xeon)."]}